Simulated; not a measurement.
{"formula": "MgTe", "space_group": "P6_3mc", "property": "point defect", "of": {"defect": "F on Te's site"}, "method": {"name": "r²SCAN+rVV10 supercell at one k-point, searched from several starting structures in PBEsol, corrected for its size, and set against HSE06's band edges", "program": "VASP 6.6.1, with our DFT code for the band edges and the permittivity, and pydefect 0.10.1 for the correction", "known_error": "Twenty donors' levels were 0.15 eV from measured ones on average, but the seven deeper than 0.1 eV were 0.4 off and the worst 1.4; formation energies were 0.5 eV off for Schottky and Frenkel pairs, nearly all in halides, and a like calculation of neutral oxygen vacancies was 0.8 eV off."}, "notes": ["Charges from +1 to −1 were calculated, in a supercell of 48 atoms whose images lie 11.8 Å apart. There, at one mean-value k-point, away from Γ, VASP relaxed eight defect structures with PBEsol, and then, with r²SCAN+rVV10, the best at each charge that the defect held. A relaxation stops, often at its first step in the second functional, once it is predicted to gain under 4 meV more in the first or 8 meV in the second, and that gain is counted. One that runs out of steps may have up to 50 meV left. The size correction (after Kumagai and Oba) uses a static permittivity of 7.1 to 7.5 by axis.", "The remaining notes are on the crystal's structure and ground state.", "The gap in r²SCAN+rVV10 is typically 20 to 30% too narrow, by our tests.", "With spin–orbit coupling a gap in r²SCAN+rVV10 is usually too narrow, so it needn't be nearer the real one than the gap without."], "caution": "Some of these results are doubtful; see the notes after them.", "structure": {"cell": {"a": 4.559, "c": 7.426}, "sites": [["Mg", "2b", "1/3", "2/3", 0], ["Te", "2b", "1/3", "2/3", 0.3762]], "relaxed_in": "r²SCAN+rVV10", "starting_structure": "a measured one from the Crystallography Open Database"}, "values": {"host_band_gap_eV": 3.38, "stable_charges": [1, -1], "further_charges_may_be_stable": true, "transition_levels": [{"charges": "+1/-1", "above_valence_band_eV": 2.47, "below_conduction_band_eV": 0.9}], "formation_energy_with_fermi_level_at_valence_band_top_eV": {"+1": -0.24, "0": 2.33, "-1": 4.7}, "formation_energy_with_fermi_level_in_mid_gap_eV": 1.45, "growth_for_these_energies": {"favours_the_defect": "most", "chemical_potentials_from_elements_at_0_K_eV": {"F": -5.81, "Te": -2.06}, "in_equilibrium_with": ["elemental Mg", "solid MgF₂ from the Materials Project"]}, "capture_of_a_carrier": {"charge_before": -1, "captures": "hole", "zero_phonon_line_eV": 2.38, "relaxation_energy_eV": 0.87, "mean_phonon_energy_meV": 25, "huang_rhys_factor": 34.3, "classical_barrier_to_nonradiative_capture_eV": 0.66, "emission_peak_if_radiative_eV": 1.51, "emission_width_at_300_K_eV": 0.52}}, "ground_state": {"method": "r²SCAN+rVV10", "program": "our DFT code", "energy_above_hull_meV_per_atom": 0, "magnetic_order": "none"}, "notes_on_the_results": {"notes": ["Aligned by the mean electrostatic potential, HSE06's valence-band top lies 0.27 eV below r²SCAN+rVV10's, and its conduction-band bottom 0.03 eV below r²SCAN+rVV10's, whose gap is 3.14 eV with the supercell's settings. These values leave out spin–orbit coupling, which narrows the ground state's gap by 0.26 eV. Unless it is said below, a deep level stays put while those edges move, so its depth changes by that edge's shift.", "The level (+1/−1) takes more than one electron at once, but there the charge 0 lies 0.10 eV higher, so near that a negative U isn't shown.", "At a charge of +1, it has 2 Mg at 1.92 Å, where Te had 4 Mg at 2.79 Å, and lies 1.1 Å off the site, and one Mg atom has moved 1.4 Å away from the defect's site. At a charge of −1, it has 2 Mg at 1.89 to 1.93 Å, where Te had 4 Mg at 2.79 Å, and lies 1.4 Å off the site, and 3 Mg atoms have moved 0.7 to 0.8 Å towards the defect's site.", "At a charge of −1 the defect can capture a hole from the valence-band top, which frees 2.38 eV. The atoms then move, by 6.4 amu^½ Å in mass-weighted distance, and give 0.87 eV to phonons, so the emission peaks at 1.51 eV. Of that relaxation, 0.10 eV is the correction for the cell's size, mostly for the ions' polarisation beyond it. The motion and its forces are only those within the cell. By the forces that set off that motion, the phonons' mean energy is 25 meV, and so the Huang–Rhys factor is 34. That makes the band 0.35 eV wide at half its height in the cold, and 0.52 eV at 300 K. The two states' parabolas cross 0.66 eV up, which is the classical barrier to capture without light. Any error in HSE06's gap passes into these energies. This capture is at the level (0/−1), 2.38 eV above the valence-band top and 1.00 eV below the conduction-band bottom. That isn't among the levels above, since the state at a charge of 0 misses being stable by 0.10 eV where it comes nearest. In that state, with one unpaired electron and 56% of the atoms' spin on two Mg, one F and one Te, it has 2 Mg at 1.92 to 1.95 Å, where Te had 4 Mg at 2.79 Å, and lies 1.1 Å off the site. Stiff modes rule the phonons' mean energy, so the Huang–Rhys factor is a lower bound. In our tests in GaN, this method's emission peaks were 0.15 to 0.9 eV too low.", "F₂ is taken as no richer than at 1000 K and 1 bar, and all else is at 0 K. With the Fermi level less than 0.24 eV above the valence-band top its energy is below zero, so it would form until it had pushed the Fermi level back.", "Only the nearest neighbours are listed, so longer bonds may be left out. HSE06 often makes so wide a gap too narrow, by a few tenths of an eV or, in the widest, by over 2 eV, so levels may lie further from one edge or both than is given, and one just inside the true gap may be missed. The edges' error also passes into the formation energies of charged states, and of those with a shallow or localised carrier."]}, "run_times": {"this_property": ["Our DFT code, r²SCAN single point, 2 runs (4 atoms): 2 s (75 k-points) and 3 s (320 k-points) on 4 vCPUs (AMD EPYC).", "Our DFT code, r²SCAN single point with band energies, 3 runs (4 atoms): from 2 s (75 k-points, bands at 3 k-points) to 5 s (75 k-points, bands at 60 k-points) on 4 vCPUs (AMD EPYC), summing to 10 s.", "Our DFT code, HSE06 single point with band energies (4 atoms, 48 k-points, bands at 3 k-points): 14 s on 16 vCPUs (Intel Xeon).", "Our DFT code, r²SCAN DFPT Γ-point phonons, permittivity and Born charges with their ground state (4 atoms, 75 k-points, 600-point k-mesh for the field's response in a reduced basis): 68 s on 4 vCPUs (AMD EPYC).", "pydefect, finite-size charge corrections, 8 runs: 2 to 3 s each on 4 vCPUs (Intel Xeon), summing to 17 s.", "Its runs, timed or not, include those on the perfect crystal, and any on an element, but not those behind its hull of competing phases."]}}